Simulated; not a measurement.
{"formula": "ScPdZn", "space_group": "Cmcm", "property": "surface energy and work function", "of": {"face": "(0 0 1)", "terminations": ["ScPd, with Zn at 1.31 Å beneath it as cut", "Zn, with ScPd at 1.31 Å beneath it as cut"]}, "method": {"name": "r²SCAN on a slab", "program": "dft", "known_error": "In our r²SCAN tests, work functions were 0.2 eV too low on average and up to 0.7 (37 faces of 16 crystals), and five elements' mean surface energies within 21% of measurement; compounds' are untested."}, "notes": ["The surface stress is rough: in our test on one face of a metal, it went from 0.8 to 1.9 N/m with the mesh and the thickness.", "The cut breaks 15.4 Sc–Zn (2.97 to 3.14 Å), 10.3 Pd–Zn (2.66 Å), 10.3 Sc–Pd (2.81 Å), 10.3 Sc–Sc (3.47 Å), 5.1 Pd–Pd (3.15 Å) and 5.1 Zn–Zn (2.62 Å) bonds per nm², for the two new faces together.", "The slab's two sides differ, so its energy and stress are their means, and any pair of numbers is in the order of the terminations.", "The slab is bare and stoichiometric. A learned potential (PET-OMat) chose its cut and starting positions, from which r²SCAN relaxed it, with its middle held. A reconstruction may have been missed, and no other thickness was tried."], "caution": "The crystal's structure or ground state is in some doubt; see the notes after the results.", "structure": {"cell": {"a": 4.286, "b": 9.104, "c": 5.243}, "sites": [["Sc", "4c", 0, 0.2929, 0.25], ["Pd", "4c", 0, 0.5961, 0.25], ["Zn", "4a", 0, 0, 0]], "relaxed_in": "r²SCAN", "starting_structure": "a calculated one from the Materials Project", "slab": {"atoms": 18, "thickness_A": 15.7, "surface_cell": {"a": 4.29, "b": 5.03, "gamma": 64.8}}}, "values": {"mean_surface_energy_J_per_m2": 1.48, "work_function_eV": [3.5, 4.2], "mean_tensile_surface_stress_averaged_over_directions_N_per_m": 1.2, "outer_atoms_move_out_from_slab_middle_A": [{"Sc": -0.08, "Pd": -0.19}, {"Zn": -0.16}]}, "ground_state": {"method": "r²SCAN", "program": "dft", "energy_above_hull_meV_per_atom": 0, "magnetic_order": "none"}, "notes_on_the_results": {"notes": ["Another cut of this face gives 1.48 J/m².", "The remaining notes are on the crystal's structure and ground state.", "Learned potentials relaxed some other structures of this formula and put them higher, and DFT didn't calculate them, so one may still be lower."]}, "run_times": {"this_property": ["The learned potential PET-OMat, first guess at the structure, which DFT may not use (6 atoms): 8 s on 4 vCPUs (AMD EPYC).", "The learned potential PET-OMat, screening and relaxations of candidate slabs, 3 runs (at most 112 atoms): from 27 s (1 face) to 3.2 min (13 faces) on 16 vCPUs (AMD EPYC), summing to 4.1 min.", "r²SCAN relaxation in a fixed cell, 5 runs (cell with vacuum): from 19 s (18 atoms, 63 k-points, 4 steps) to 58 s (36 atoms, 36 k-points, 5 steps) on 16 vCPUs (AMD EPYC), summing to 3.0 min.", "r²SCAN single point, 10 runs: from 11 s (6 atoms, 13×13×13 k-mesh) to 56 s (36 atoms, 78 k-points, cell with vacuum) on 16 vCPUs (AMD EPYC), summing to 5.0 min.", "Together these used 3.3 vCPU-hours.", "These runs were for 5 cuts of its faces together."]}}